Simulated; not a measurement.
{"formula": "BaSr4Ti5O15", "space_group": "P4/mmm", "property": "spin–orbit splittings at the band edges", "method": {"name": "r²SCAN with spin–orbit coupling", "program": "dft", "known_error": "In our tests on 11 semiconductors with no atom heavier than tellurium, r²SCAN's split-off energies were typically 5% under the measured ones (in Carrier and Wei, arXiv:cond-mat/0403409), while its gaps are usually too narrow, and its spin splittings have had only one test against measurement (Sakano et al., arXiv:1205.3005)."}, "notes": ["The bands, and so the gap, were made self-consistent with spin–orbit coupling, with no atom moved.", "The crystal has an inversion, which with time reversal keeps every level twofold, so no band's spins are split.", "The remaining notes are on the crystal's structure and ground state.", "The gap in r²SCAN is typically 20 to 30% too narrow, by our tests."], "structure": {"cell": {"a": 3.925, "c": 19.623}, "sites": [["Ba", "1a", 0, 0, 0], ["Sr", "2g", 0, 0, 0.2023], ["Sr", "2g", 0, 0, 0.4007], ["Ti", "1d", 0.5, 0.5, 0.5], ["Ti", "2h", 0.5, 0.5, 0.1033], ["Ti", "2h", 0.5, 0.5, 0.3015], ["O", "1c", 0.5, 0.5, 0], ["O", "2e", 0, 0.5, 0.5], ["O", "2h", 0.5, 0.5, 0.2022], ["O", "2h", 0.5, 0.5, 0.4007], ["O", "4i", 0, 0.5, 0.1046], ["O", "4i", 0, 0.5, 0.3015]], "relaxed_in": "r²SCAN", "starting_structure": "a calculated one from the Materials Project"}, "values": {"r²SCAN_gap_without_the_coupling_eV": 2.23, "r²SCAN_gap_with_the_coupling_eV": 2.22, "valence_top_at": "A", "conduction_bottom_at": "Γ", "valence_spin_splitting_meV": 0, "valence_spin_splitting_coefficient_α_eV_Å": 0, "conduction_spin_splitting_meV": 0, "conduction_spin_splitting_coefficient_α_eV_Å": 0}, "measured": ["Measured on Ba0.2Sr0.8TiO3 (alloy, Pm-3m): smallest direct gap 3.63 eV (film, optical transmission)."], "ground_state": {"method": "r²SCAN", "program": "dft", "energy_above_hull_meV_per_atom": 3, "magnetic_order": "none"}, "notes_on_the_results": {"notes": ["Without the coupling, neither edge is a threefold level that lies clear of the other bands, so no split-off energy is given."]}, "run_times": {"this_property": ["r²SCAN+SOC single point with band energies (25 atoms, 32 k-points, with a search for the band edges over many further k-points): 20 s on 16 vCPUs (AMD EPYC)."]}}